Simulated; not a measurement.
{"formula": "Y4CoPd3", "space_group": "P4/mmm", "property": "altermagnetism and spin splitting", "method": {"name": "r²SCAN", "program": "dft", "known_error": "Its classing of a given order agreed with a second analysis for all 137 antiferromagnets in our tests, so it is as sure as the calculated order and structure."}, "notes": ["The remaining notes are on the crystal's structure and ground state.", "r²SCAN puts the magnetic metals Cr, Fe and Co too low in energy beside many of their compounds, so one that has been made can seem unstable, most of all where that element is among its competing phases.", "r²SCAN can give a metal moments that are too large, or that the real one lacks, and can choose the wrong order."], "structure": {"cell": {"a": 3.477, "c": 13.883}, "sites": [["Y", "2g", 0, 0, 0.1193], ["Y", "2g", 0, 0, 0.3731], ["Co", "1c", 0.5, 0.5, 0], ["Pd", "1d", 0.5, 0.5, 0.5], ["Pd", "2h", 0.5, 0.5, 0.2488]], "relaxed_in": "r²SCAN", "starting_structure": "a calculated one from the Alexandria database"}, "values": {"is_altermagnet": false, "largest_spin_moment_within_a_sphere_μB": 1.56}, "ground_state": {"method": "r²SCAN", "program": "dft", "energy_above_hull_meV_per_atom": 26, "magnetic_order": "antiferromagnetic"}, "notes_on_the_results": {"notes": ["In the calculated order, spins are parallel out to 12.54 Å, and opposed in all of the Co–Co pairs at 13.88 Å and in none at 13.91 Å. The real crystal's pattern can be another.", "It isn't an altermagnet, since a translation takes one spin's atoms to the other's, which makes the two spins' bands the same at every k-point. None of the orders that were searched is one."]}}